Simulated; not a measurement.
{"formula": "V4Si4O13", "space_group": "P-1", "property": "effective masses", "method": {"name": "r²SCAN+U without spin–orbit coupling or phonons, as the bare bands' conductivity masses, averaged over each edge's carriers at 300 K", "program": "The DFT code and BoltzTraP2 26.3.1"}, "notes": ["A carrier's mass is the harmonic mean over directions.", "The distance to the next band is the least at one k-point, among the states within 0.1 eV of the edge.", "The moments are held in their order, which a real crystal may have lost at 300 K. Another order, even of nearly the same energy, can halve or double a heavy mass.", "Values are capped at 50 mₑ. A heavier mass is only rough, and the interpolation's noise can make it far too light.", "These masses can depend strongly on the U, and with the same U two codes differed by a quarter in one of our tests. Real carriers in such a crystal may hop as small polarons, which are left out.", "The remaining notes are on the crystal's structure and ground state.", "In our tests on oxides, the gap in r²SCAN with a U missed measured ones by 0.5 eV on average, and was about as often too wide as too narrow.", "r²SCAN+U can choose the wrong magnetic order, or give one to a crystal that really has none."], "caution": "Some of these results are doubtful; see the notes after them.", "structure": {"cell": {"a": 6.806, "b": 7.714, "c": 9.962, "alpha": 68.47, "beta": 80.29, "gamma": 77.39}, "sites": [["V", "2i", 0.0787, 0.1952, 0.4881], ["V", "2i", 0.0703, 0.5506, 0.1263], ["V", "2i", 0.4183, 0.8035, 0.5105], ["V", "2i", 0.4188, 0.4589, 0.8799], ["Si", "2i", 0.118, 0.8534, 0.7899], ["Si", "2i", 0.2319, 0.8403, 0.2217], ["Si", "2i", 0.2321, 0.4186, 0.6682], ["Si", "2i", 0.432, 0.149, 0.2074], ["O", "2i", 0.001, 0.534, 0.6516], ["O", "2i", 0.021, 0.9745, 0.1687], ["O", "2i", 0.0746, 0.643, 0.8942], ["O", "2i", 0.1262, 0.8947, 0.6162], ["O", "2i", 0.206, 0.317, 0.8476], ["O", "2i", 0.2167, 0.7634, 0.3969], ["O", "2i", 0.2816, 0.6857, 0.1426], ["O", "2i", 0.3054, 0.2717, 0.5796], ["O", "2i", 0.3334, 0.8496, 0.8313], ["O", "2i", 0.3383, 0.364, 0.1108], ["O", "2i", 0.3795, 0.1011, 0.3829], ["O", "2i", 0.3948, -0.0172, 0.1598], ["O", "2i", 0.3994, 0.5531, 0.6537]], "relaxed_in": "r²SCAN+U (U = 1 eV on V)", "starting_structure": "a calculated one from the Materials Project"}, "values": {"electron_mass_mₑ": 47, "electron_masses_by_direction_mₑ": {"along a": 26, "at 12° from b": 40, "normal to the ab plane": "over 50"}, "electron_density_of_states_mass_mₑ": 9.7, "effective_density_of_conduction_states_at_300_K_per_cm3": 7.6e+20, "distance_to_the_next_conduction_band_of_its_spin_eV": 0.0, "hole_mass_mₑ": 19, "hole_masses_by_direction_mₑ": {"at 18° from a": 8.5, "at 16° from [1−10]": 25, "normal to the ab plane": "over 50"}, "hole_density_of_states_mass_mₑ": 7.2, "effective_density_of_valence_states_at_300_K_per_cm3": 4.9e+20, "distance_to_the_next_valence_band_of_its_spin_eV": 0.13}, "ground_state": {"method": "r²SCAN+U", "program": "dft", "energy_above_hull_meV_per_atom": 78, "magnetic_order": "antiferromagnetic"}, "notes_on_the_results": {"notes": ["Electrons: 26.0 mₑ along a, 40.4 at 12° from b and over 100000 normal to the ab plane, with a harmonic mean of 47.5. Their density-of-states mass, with all bands and valleys, is 9.70 mₑ. At the edge's own wavevector, the next band of its spin lies 0.11 eV higher. Among the states within 0.1 eV of the edge, that vertical distance falls to zero.", "Holes: 8.52 mₑ at 18° from a, 25.4 at 16° from [1−10] and over 100000 normal to the ab plane, with a harmonic mean of 19.1. Their density-of-states mass, with all bands and valleys, is 7.23 mₑ. At the edge's own wavevector, the next band of its spin lies 0.26 eV lower. Among the states within 0.1 eV of the edge, that vertical distance falls to about 0.13 eV.", "The gap of these bands, 0.15 eV, is well under HSE06's, 1.09, but HSE06 can overstate the gaps of such compounds, so either may be the nearer.", "The real crystal may be a metal, without these band edges.", "The magnetic cell is twice as large as the crystal's primitive cell. That folds the bands, so the next band can be the same one, brought from another wavevector."], "on_the_method": {"known_error": "We have no test on magnets or on bands as narrow as its electrons' and holes', whose masses depend strongly on the functional and the U, and whose real carriers often hop as small polarons."}}, "run_times": {"this_property": ["r²SCAN+U single point with band energies, 4 runs (84 atoms, 112 k-points, spin-polarised): from 3.9 min (bands at 32 k-points) to 17 min (bands at 320 k-points) on 16 vCPUs (AMD EPYC), summing to 39 min.", "BoltzTraP2, band interpolation and Boltzmann transport (84 atoms, 16 bands, 51 irreducible k-points): 5 s on 4 vCPUs (AMD EPYC).", "Together these used 10 vCPU-hours."]}}